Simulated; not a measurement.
{"formula": "Bi4Se3S3", "space_group": "Pmc2_1", "property": "point defect", "of": {"defect": "Se vacancy", "site": ["Se", "2a", 0, 0.0469, 0.7099]}, "method": {"name": "HSE06 supercell at one k-point, with the atoms held where r²SCAN+rVV10 left them after a search in PBEsol, and corrected for its size", "program": "VASP 6.6.1, with our DFT code for the band gap and the permittivities, and pydefect 0.10.1 for the correction", "known_error": "Seven anion vacancies' levels were 0.5 eV from measured ones on average."}, "notes": ["The remaining notes are on the crystal's structure and ground state.", "Without spin–orbit coupling, the gap in r²SCAN+rVV10 of a compound of Pb, Bi or Po can be far wider than the real one, as it is in PbTe and Bi₂Te₃.", "With spin–orbit coupling a gap in r²SCAN+rVV10 is usually too narrow, so it needn't be nearer the real one than the gap without."], "caution": "Some of these results are doubtful; see the notes after them.", "values": {"host_band_gap_eV": 1.68, "stable_charges": [2, 0], "further_charges_may_be_stable": true, "transition_levels": [{"charges": "+2/0", "above_valence_band_eV": 1.42, "below_conduction_band_eV": 0.26}]}, "structure": {"cell": {"a": 4.062, "b": 11.312, "c": 11.572}, "sites": [["Bi", "2a", 0, 0.0877, 0], ["Bi", "2a", 0, 0.2911, 0.3265], ["Bi", "2b", 0.5, 0.2114, 0.6505], ["Bi", "2b", 0.5, 0.4215, 0.9702], ["Se", "2a", 0, 0.0469, 0.7099], ["Se", "2a", 0, 0.3846, 0.5433], ["Se", "2b", 0.5, 0.1177, 0.4337], ["S", "2a", 0, 0.3075, 0.8651], ["S", "2b", 0.5, 0.1991, 0.1063], ["S", "2b", 0.5, 0.4456, 0.2738]], "relaxed_in": "r²SCAN+rVV10", "starting_structure": "a calculated one from the Materials Project"}, "ground_state": {"method": "r²SCAN+rVV10", "program": "our DFT code", "energy_above_hull_meV_per_atom": 11, "magnetic_order": "none"}, "notes_on_the_results": {"notes": ["Charges from +2 to 0 were calculated, in a supercell of 60 atoms whose images lie 11.3 Å apart. There, at one mean-value k-point, away from Γ, VASP relaxed eight defect structures with PBEsol, and then, with r²SCAN+rVV10, the best at each charge that the defect held. A relaxation stops, often at its first step in the second functional, once it is predicted to gain under 4 meV more in the first or 8 meV in the second, and that gain is counted. One that runs out of steps may have up to 50 meV left. The size correction (after Kumagai and Oba) uses a static permittivity of 20 to 107 by axis. Of three sites it is on the one that is lowest at a charge of +2, by 0.36 and 0.40 eV in PBEsol. Its other charges were started only there, and on another site its levels may differ.", "VASP then ran HSE06 on two of the defect's structures and on the perfect cell, with the atoms held. Those are the states that were stable in r²SCAN or might become so, and the hybrid hasn't tested any other charge. The valence-band top is the perfect cell's highest level, moved by r²SCAN's step from its k-point to the true top, and the gap of 1.7 eV is HSE06's by our DFT code. These values leave out spin–orbit coupling, which narrows the ground state's gap by 0.51 eV.", "As the Fermi level rises through the gap, the defect's charge seems to go from +2 to 0. (+2/0) lies 1.42 eV above the valence-band top and 0.26 eV below the conduction-band bottom. It takes more than one electron at once (negative U), and there the charge +1 lies 0.25 eV higher by a hydrogen-like estimate. No negative state was found to be stable in the gap.", "Counting from the valence-band top, the study from r²SCAN+rVV10's energies, in the same gap, has (+2/0) at 1.33 eV.", "At a charge of +2, its 4 nearest Bi (at first 2.84 to 3.39 Å away) move by 0.1 to 0.4 Å outwards, and its nearest S (at first 3.45 Å away) moves about 0.15 Å inwards. At a charge of 0, its 4 nearest Bi (at first 2.84 to 3.39 Å away) move by up to 0.3 Å outwards and 0.4 Å inwards, and its nearest S (at first 3.45 Å away) moves about 0.05 Å inwards.", "No run was made at a negative charge, since the search stops where PBEsol shows no level of the defect's own for more electrons, so such a state isn't ruled out.", "The study in r²SCAN has these doubts, which the hybrid hasn't tested. With the Fermi level at the valence-band top, S on Se's site and a distant vacancy of S together cost 0.9 eV less, so there this vacancy may turn into such a pair. A separate search, for the crystal's doping limits, found this defect lower, with a formation energy at the valence-band top of 4.16 eV at a charge of −2, though perhaps on another site. So a stable charge or a level may be missing or wrong here."]}, "run_times": {"this_property": ["Our DFT code, r²SCAN single point, 2 runs (20 atoms): 25 s (20 k-points) and 49 s (84 k-points) on 4 vCPUs (AMD EPYC).", "Our DFT code, r²SCAN single point with band energies, 2 runs (20 atoms, 20 k-points): 19 s (bands at 18 k-points) and 28 s (bands at 59 k-points) on 16 vCPUs (AMD EPYC).", "Our DFT code, r²SCAN single point with band energies, 2 runs (20 atoms): 31 s (20 k-points, bands at 7 k-points) and 41 s (63 k-points, bands at 4 k-points) on 4 vCPUs (AMD EPYC).", "Our DFT code, HSE06 single point with band energies (20 atoms, 32 k-points, bands at 3 k-points): 3.5 min on 32 vCPUs (AMD EPYC).", "Our DFT code, r²SCAN DFPT Γ-point phonons, permittivity and Born charges with their ground state (20 atoms, 40 k-points, further k-points of its own for the field's response): 5.7 min on 16 vCPUs (AMD EPYC).", "pydefect, finite-size charge corrections, 8 runs: 2 to 4 s each on 4 vCPUs, summing to 25 s.", "Its runs, timed or not, include those on the perfect crystal, and the semilocal search for the defect's structures."]}}